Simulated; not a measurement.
{"formula": "Ta2NbRu3", "space_group": "Pmma", "property": "plasma frequency and Fermi velocity", "method": {"name": "r²SCAN", "program": "The DFT code and BoltzTraP2 26.3.1", "known_error": "In our tests on 28 metals, its plasma frequencies missed the measured ones by 13% in the median and were mostly too high, most of all in the magnets Fe and FeSn, at 1.7 and 2.6 times the measured."}, "notes": ["BoltzTraP2 interpolated the bands from 495 irreducible k-points. The sums over the Fermi surface are at 300 K, without spin–orbit coupling. The plasma frequency is Drude's, unscreened. All electrons are taken to have one mean free path λ, which isn't calculated. Correlations that make electrons heavier are left out."], "values": {"plasma_frequency_eV": 4.3, "rms_fermi_velocity_1e5_m_per_s": 4.75, "resistivity_times_mean_free_path_1e-16_ohm_m2": 13.1, "lowest_plasma_frequency_eV": 2.6, "highest_plasma_frequency_eV": 5.05, "resistivity_times_mean_free_path_along_best_axis_1e-16_ohm_m2": 9.82, "resistivity_times_mean_free_path_along_worst_axis_1e-16_ohm_m2": 33.3}, "structure": {"cell": {"a": 13.634, "b": 3.048, "c": 4.545}, "sites": [["Ta", "4i", 0.0774, 0, 0.1991], ["Nb", "2e", 0.25, 0, 0.6869], ["Ru", "2f", 0.25, 0.5, 0.1819], ["Ru", "4j", 0.0928, 0.5, 0.6874]], "relaxed_in": "r²SCAN", "starting_structure": "a calculated one, made by putting other elements into a structure from the Materials Project or the Crystallography Open Database and relaxing it with the learned potential PET-OMat"}, "ground_state": {"method": "r²SCAN", "program": "dft", "energy_above_hull_meV_per_atom": 47, "magnetic_order": "none"}, "notes_on_the_results": {"notes": ["The plasma frequency is 5.05 eV along b, 4.82 along c and 2.60 along a, with a root mean square of 4.30. On their own k-mesh, these sums have 0.49 states per eV and atom at the Fermi level.", "The resistivity times λ is 9.82 × 10⁻¹⁶ Ω m² along b, 10.2 along c and 33.3 along a, with a harmonic mean of 13.1."]}, "run_times": {"this_property": ["r²SCAN single point with band energies, 5 runs (12 atoms, 216 k-points): from 11 s (bands at 84 k-points) to 23 s (bands at 320 k-points) on 16 vCPUs (AMD EPYC), summing to 86 s.", "BoltzTraP2, band interpolation and Boltzmann transport, 3 runs (12 atoms, 15 bands): from 6 s (84 irreducible k-points) to 9 s (495 irreducible k-points) on 4 vCPUs (AMD EPYC), summing to 21 s.", "Together these used 24 vCPU-minutes."]}}